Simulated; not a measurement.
{"formula": "MgV4O8", "space_group": "C2", "property": "dielectric response", "method": {"name": "r²SCAN+U (U = 1 eV on V) finite displacements for the vibrations and the Born charges, by forces and Berry phases, and HSE06 perturbation theory for the electronic permittivity, at 0 K, in its magnetic order", "program": "dft", "known_error": "In our tests of this method on magnetic insulators in which HSE06 gave a value, most of them with a U, the electronic permittivity was typically 5% from the measured one (12 crystals, whose mean errors reached 10%), and the static one typically 7% (15, many measured at room temperature, whose mean errors reached 21%)."}, "notes": ["Perturbation theory here doesn't take r²SCAN with spin, so the electronic permittivity is HSE06's, on the same structure.", "The indices and the reflectance, at normal incidence, hold well below the gap and above the vibrations, and the polarisability is by Clausius and Mossotti's relation. A single permittivity is a mean over directions, and the single index and the reflectance follow from the mean electronic permittivity. The principal indices are listed lowest first, and the birefringence is their spread.", "Tensors have x along a and y in the plane of a and b, and a Born tensor is that of the atom at its site's listed position, with a row for each direction of the field. An element's sites are numbered in the structure's order.", "The listed frequencies are harmonic, at Γ and transverse, with each degenerate set given once. Stability away from Γ wasn't calculated.", "The static permittivity is for a cell that keeps its shape, so it leaves out any part from a piezoelectric strain.", "The remaining notes are on the crystal's structure and ground state.", "The crystal's structure is within 0.1 Å of space group Imm2.", "In our tests on oxides, the gap in r²SCAN with a U missed measured ones by 0.5 eV on average, and was about as often too wide as too narrow.", "r²SCAN+U can choose the wrong magnetic order, or give one to a crystal that really has none.", "With a U, an order of the d orbitals can distort a crystal far more than it really does."], "caution": "Some of these results are doubtful; see the notes after them.", "structure": {"cell": {"a": 8.502, "b": 7.995, "c": 5.974, "beta": 134.23}, "sites": [["Mg", "2a", 0, 0, 0], ["V", "4c", 0.0001, 0.6096, 0.7513], ["V", "4c", 0.2424, 0.8826, 0.7447], ["O", "4c", 0.0023, 0.8635, 0.7278], ["O", "4c", 0.0034, 0.3893, 0.2258], ["O", "4c", 0.2076, 0.6189, 0.2069], ["O", "4c", 0.222, 0.631, 0.7202]], "relaxed_in": "r²SCAN+U (U = 1 eV on V)", "starting_structure": "a calculated one from the Materials Project"}, "values": {"static_permittivity": 13.9, "electronic_permittivity": 4.7, "ionic_permittivity": 9.15, "refractive_index": 2.17, "principal_refractive_indices": [2.12, 2.163, 2.221], "birefringence": 0.101, "reflectance_below_the_gap": 0.136, "electronic_polarisability_Å3_per_formula_unit": 19.2, "static_permittivity_tensor": [[13.8, 0, -1.0], [0, 16.2, 0], [-1.0, 0, 11.6]], "electronic_permittivity_tensor": [[4.59, 0, -0.09], [0, 4.93, 0], [-0.09, 0, 4.58]], "born_charges_e": [{"site": "Mg", "mean": 2.17, "tensor": [[2.12, 0, 0.08], [0, 2.22, 0], [0.01, 0, 2.16]]}, {"site": "V1", "mean": 4.54, "tensor": [[4.26, 1.57, -0.95], [1.23, 5.07, -1.5], [-0.73, -1.34, 4.29]]}, {"site": "V2", "mean": 2.64, "tensor": [[3.01, 0.74, 1.13], [1.14, 2.77, 0.85], [1.21, 0.25, 2.14]]}, {"site": "O1", "mean": -2.61, "tensor": [[-2.48, -0.54, -0.41], [-0.53, -2.77, 0.66], [-0.38, 0.44, -2.57]]}, {"site": "O2", "mean": -1.5, "tensor": [[-1.65, 0.44, -0.06], [0.38, -1.63, -0.38], [-0.41, 0.26, -1.23]]}, {"site": "O3", "mean": -1.6, "tensor": [[-1.81, 0.25, 0.17], [0.25, -1.76, 0.04], [0.08, 0.22, -1.24]]}, {"site": "O4", "mean": -2.55, "tensor": [[-2.39, -0.56, 0.08], [-0.51, -2.79, -0.52], [0.22, -0.63, -2.47]]}], "infrared_active_frequencies_cm-1": [122, 133, 170, 203, 231, 234, 243, 270, 292, 303, 329, 343, 350, 360, 370, 374, 392, 398, 414, 436, 440, 443, 467, 484, 495, 501, 514, 526, 549, 576, 591, 592, 604, 658, 681, 696], "permittivity_that_each_adds": [0.12, 0.09, 0.0, 0.48, 0.58, 0.0, 0.01, 0.02, 0.8, 0.24, 0.16, 0.17, 0.38, 1.62, 0.25, 0.57, 0.01, 0.02, 0.89, 0.57, 1.39, 0.0, 0.01, 0.0, 0.17, 0.09, 0.04, 0.08, 0.03, 0.05, 0.11, 0.07, 0.02, 0.01, 0.0, 0.07], "other_optical_frequencies_cm-1": [], "highest_polar_longitudinal_frequency_cm-1": 756}, "ground_state": {"method": "r²SCAN+U", "program": "dft", "energy_above_hull_meV_per_atom": 83, "magnetic_order": "antiferromagnetic"}, "notes_on_the_results": {"notes": ["Of the 9.15 that the ions add to the mean permittivity, 1.62 comes from the vibration at 360 cm⁻¹ (kinetic energy 84% O and 13% V), 1.39 from that at 440 cm⁻¹ (71% O and 28% V) and 0.89 from that at 414 cm⁻¹ (77% O and 19% V). The lowest vibration that adds 0.1 or more is at 122 cm⁻¹ (89% V and 11% O), and adds 0.12. The polar vibrations' mean frequency, weighted by what each adds and taken over inverse squares, is 317 cm⁻¹.", "The lowest optical vibration's kinetic energy is 89% V and 11% O, and the highest one's 80% O and 20% V.", "Where the gap without exact exchange is narrow or closed, as it is here, HSE06's electronic permittivity can be far off.", "For comparison, the crystal was relaxed again and calculated wholly in PBEsol, with a U of 2.4 eV on V. Its volume there is 0.5% smaller, and its space group is Imm2. That gives a mean electronic permittivity of 6.71 and a static one of 15.3, with the lowest vibration at 124 cm⁻¹. That relaxation, and any run in PBEsol with phonons or Berry phases, count in this record's times, but not in its values.", "The remaining notes are on the crystal's structure and ground state.", "The crystal's relaxation began in space group Imm2 with 13 atoms in the primitive cell, and didn't keep that symmetry.", "Another structure of this formula, one from the Materials Project in space group C2/m, lies 16 meV per atom below the crystal."]}, "run_times": {"this_property": ["r²SCAN+U finite-difference Γ-point phonons with their ground state (26 atoms, 147 k-points, spin-polarised): 3.4 h on 16 vCPUs (AMD EPYC).", "r²SCAN+U single point with Berry-phase polarisation, 41 runs (26 atoms, 245 k-points, spin-polarised): 4.6 to 17 min each on 16 vCPUs, summing to 6.2 h.", "HSE06 single point (26 atoms, 30 k-points, spin-polarised): 13 min on 16 vCPUs (AMD EPYC).", "HSE06 DFPT permittivity and Born charges with their ground state (26 atoms, 30 k-points, spin-polarised): 99 min on 32 vCPUs (AMD EPYC).", "PBEsol+U single point, 2 runs (26 atoms, 32 k-points, spin-polarised): 23 to 29 s each on 4 vCPUs (AMD EPYC).", "PBEsol+U single point (26 atoms, 192 k-points, spin-polarised): 44 s on 16 vCPUs (AMD EPYC).", "PBEsol+U search for the lowest filling of the orbitals (26 atoms, 8 k-points, spin-polarised, light settings): 2.0 min on 4 vCPUs (AMD EPYC).", "PBEsol+U relaxation, 2 runs (26 atoms, spin-polarised): 30 s (147 k-points, 2 steps) and 68 s (72 k-points, 11 steps) on 16 vCPUs (AMD EPYC).", "PBEsol+U single point with band energies, 2 runs (26 atoms, 147 k-points, spin-polarised): 44 s (bands at 30 k-points) and 1.9 min (bands at 150 k-points) on 16 vCPUs (AMD EPYC).", "PBEsol+U DFPT Γ-point phonons, permittivity and Born charges with their ground state (26 atoms, 72 k-points, 288-point k-mesh for the field's response in a reduced basis, spin-polarised): 2.2 h on 16 vCPUs (AMD EPYC).", "Together these used 247 vCPU-hours."]}}